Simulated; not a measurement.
{"formula": "Sc3Ir4Al8", "space_group": "Fm-3m", "property": "optical response and colour of a metal", "method": {"name": "r²SCAN", "program": "dft", "known_error": "In our tests on 21 metals, its reflectance near 633 nm missed the measured one by 4 percentage points in the median, but by 19 to 28 in copper, TiN and AuAl₂, and in an earlier test by 38 in VN."}, "notes": ["The spectrum is that of independent particles, without local fields or spin–orbit coupling. The free electrons' damping isn't calculated, but taken as 0.1 eV. The transitions between bands are smeared by 0.1 eV, and their lifetimes, which would smooth peaks and dips, are left out.", "A reflectance is a flat surface's at normal incidence, and the colour is that of its mirror reflection in daylight. They and ε are means over polarisations. The film is free-standing and has that mean ε, and the sunlight is AM1.5G. The sphere is far smaller than the wavelength, and a value for a range is a mean over photon energy. The dip is the lowest clear local minimum from 390 to 750 nm, and its place is only rough.", "The lowest plasmon is taken as the first energy at which ε₁ rises through zero with an ε₂ under 2, or under 5 if that zero is sharp. The strongest peak of energy loss can lie far higher. Over 8 eV ε₁ often grazes zero, so the plasmon can be many eV wide, and another zero could have counted. Its energy hasn't been tested against measurement."], "values": {"unscreened_plasma_energy_of_free_electrons_eV": 2.22, "lowest_plasmon_eV": 18.38, "interband_onset_eV": null, "reflectance_percent": {"450 nm": 42, "550 nm": 41, "633 nm": 41, "650 nm": 40}, "permittivity_at_633_nm": {"ε1": 4.9, "ε2": 13}, "dip_in_reflectance": {"wavelength_nm": 670, "reflectance_percent": 39}, "interband_ε2": {"0.5 eV": 106, "0.75 eV": 44, "1 eV": 23, "1.25 eV": 18, "1.5 eV": 16, "2 eV": 13, "3 eV": 11, "5 eV": 11}, "colour_CIELAB": {"L*": 71, "a*": -1, "b*": 0, "C*": 1}, "sunlight_absorbed_by_an_opaque_piece_percent": 48, "daylight_through_a_10_nm_film_percent": 33, "absorption_of_a_small_sphere_in_water_um2_per_um3": {"400 to 700 nm": 16, "700 to 1350 nm": 8.6}, "mean_interband_ε2_from_800_to_2500_nm": 33}, "structure": {"cell": {"a": 12.344}, "sites": [["Sc", "24e", 0.211, 0, 0], ["Ir", "4a", 0, 0, 0], ["Ir", "4b", 0.5, 0.5, 0.5], ["Ir", "24d", 0, 0.25, 0.25], ["Al", "32f", 0.1641, 0.1641, 0.1641], ["Al", "32f", 0.3793, 0.3793, 0.3793]], "relaxed_in": "r²SCAN", "starting_structure": "a guess, made by putting other elements into another crystal's structure, and relaxing or resizing it with learned potentials"}, "ground_state": {"method": "r²SCAN", "program": "dft", "energy_above_hull_meV_per_atom": 0, "magnetic_order": "none"}, "notes_on_the_results": {"notes": ["The mean ε₁ first rises through zero at 1.73 eV, but with an ε₂ of 11 that is too damped to count as a plasmon. The lowest zero that is sharp, or has little loss, is the plasmon at 18.38 eV.", "Up to 8 eV, the mean ε₂ of the transitions between bands has a local peak of 12 at 4.6 eV. It is already over 1 at 0.3 eV, the lowest energy that is looked at, so no onset is given. A clear window, in which it stays under 1 just above the plasmon, is looked for only where the plasmon lies under 5 eV.", "Between 0.5 and 5 eV, a small sphere of it in water absorbs with its most prominent peak at 3.84 eV, where its cross-section for each volume is 33 μm² per μm³ and ε is 2.2 + 8.6i. The sphere's plasmon needs ε₁ near −3.5 and a small ε₂."]}, "run_times": {"this_property": ["r²SCAN single point with independent-particle optics (30 atoms, 5×5×5 k-mesh, 337 bands, k·p interpolation between the k-points): 2.7 min on 4 vCPUs (Intel Xeon)."]}}